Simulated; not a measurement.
{"formula": "C10H14DyN3O10", "space_group": "P-1", "property": "Bader charges", "method": {"name": "r²SCAN+rVV10, with Bader's analysis of the density", "program": "our DFT code", "known_error": "In our tests on ten compounds of lanthanides with 4f in the core, our DFT code's charge on the lanthanide was 0.03 to 0.08 e higher than VASP's, and no other element's differed by more."}, "notes": ["Sites are numbered by element in the order of the structure's list, and are given only where an element's atoms differ by 0.05 e or more.", "A Bader charge is not an oxidation state: in a salt it's usually smaller, and in an alloy it also counts how the atoms share the space.", "Our own script averages the atoms' charges, and gives any maximum of the density on a bond between two like atoms of a non-metal or metalloid to those atoms.", "The remaining notes are on the crystal's structure and ground state.", "Dy is calculated as trivalent, with its 4f electrons held in the core, so their moment and levels are left out. Its PAW file is pslibrary's, regenerated with an added f projector that was set by agreement with VASP.", "The gap in r²SCAN+rVV10 is usually too narrow, but the 4f levels that are left out, above all Pr's and Tb's, can really lie inside a wide gap, and make the real one narrower still."], "structure": {"cell": {"a": 8.702, "b": 9.167, "c": 10.938, "alpha": 68.35, "beta": 84.25, "gamma": 68.88}, "sites": [["N", "2i", 0.0659, 0.0899, 0.0981], ["N", "2i", 0.1237, 0.6387, 0.6566], ["N", "2i", 0.2814, 0.146, 0.5618], ["H", "2i", 0.0561, 0.6357, 0.3816], ["H", "2i", 0.1007, 0.0995, 0.8156], ["H", "2i", 0.1797, 0.0269, 0.3579], ["H", "2i", 0.2233, 0.1662, 0.7177], ["H", "2i", 0.2277, 0.4463, 0.445], ["H", "2i", 0.2589, 0.6391, 0.3497], ["H", "2i", 0.2799, 0.7832, 0.7383], ["H", "2i", 0.3577, 0.0793, 0.2976], ["H", "2i", 0.3157, 0.8237, 0.9414], ["H", "2i", 0.3785, 0.8822, 0.4244], ["H", "2i", 0.3834, 0.7359, 0.1549], ["H", "2i", 0.4416, 0.9157, 0.0764], ["H", "2i", 0.4639, 0.2349, 0.7684], ["H", "2i", 0.4866, 0.3875, 0.3561], ["Dy", "2i", 0.0848, 0.3802, 0.8857], ["C", "2i", 0.1806, 0.565, 0.3635], ["C", "2i", 0.2902, 0.0872, 0.4833], ["C", "2i", 0.2903, 0.4175, 0.0886], ["C", "2i", 0.3022, 0.0145, 0.3849], ["C", "2i", 0.3133, 0.4406, 0.2035], ["C", "2i", 0.4005, 0.7251, 0.7871], ["C", "2i", 0.4247, 0.3228, 0.0367], ["C", "2i", 0.4204, 0.7499, 0.902], ["C", "2i", 0.4679, 0.3703, 0.2667], ["C", "2i", 0.485, 0.7833, 0.1381], ["O", "2i", 0.0449, 0.8306, 0.9924], ["O", "2i", 0.0565, 0.9712, 0.1955], ["O", "2i", 0.0382, 0.6715, 0.7504], ["O", "2i", 0.1423, 0.4816, 0.0297], ["O", "2i", 0.1692, 0.5359, 0.2444], ["O", "2i", 0.1742, 0.1635, 0.8032], ["O", "2i", 0.148, 0.7465, 0.5597], ["O", "2i", 0.1878, 0.1375, 0.0847], ["O", "2i", 0.1839, 0.4833, 0.6708], ["O", "2i", 0.3837, 0.311, 0.9226]], "relaxed_in": "r²SCAN+rVV10", "starting_structure": "a measured one from the Crystallography Open Database"}, "values": {"mean_charges_e": {"N": 0.13, "H": 0.16, "Dy": 2.28, "C": 0.34, "O": -0.83}, "charges_of_unlike_sites_e": {"N1": 0.89, "N2": 0.88, "N3": -1.37, "H1": 0.07, "H2": 0.64, "H3": 0.15, "H4": 0.65, "H5": 0.08, "H6": 0.05, "H7": 0.07, "H8": 0.12, "H9": 0.09, "H10": 0.09, "H11": 0.06, "H12": 0.07, "H13": 0.06, "H14": 0.05, "C1": 0.41, "C2": 0.98, "C3": 0.7, "C4": 0.07, "C5": 0.43, "C6": -0.01, "C7": 0.43, "C8": 0.0, "C9": -0.02, "C10": 0.43, "O1": -0.59, "O2": -0.53, "O3": -0.6, "O4": -1.28, "O5": -1.18, "O6": -1.28, "O7": -0.48, "O8": -0.59, "O9": -0.63, "O10": -1.18}, "mean_basin_volumes_Å3": {"N": 11.3, "H": 5.6, "Dy": 12.7, "C": 9.7, "O": 14.4}}, "ground_state": {"method": "r²SCAN+rVV10", "program": "our DFT code", "energy_above_hull_meV_per_atom": 430, "magnetic_order_without_4f_moments": "none"}, "notes_on_the_results": {"notes": ["The basins leave out 3% of the cell, where the density is under 0.001 electrons per bohr³.", "The remaining notes are on the crystal's structure and ground state.", "Its volume ends 6% smaller than in the measured structure from which it began. The calculation leaves out thermal and zero-point expansion."]}, "run_times": {"this_property": ["Our DFT code, r²SCAN+rVV10 single point with Bader charges (76 atoms, 60 k-points): 90 s on 16 vCPUs (Intel Xeon)."]}}